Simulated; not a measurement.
{"formula": "Fe3Ir", "space_group": "Pmmn", "property": "orbital make-up of the electronic states", "method": {"name": "r²SCAN, with Löwdin's projections of the states", "program": "our DFT code", "known_error": "In our tests on 61 crystals, our DFT code and VASP agreed within 0.05 eV on a centre and 1 point on a share nine times in ten, but another choice of orbitals often changes a share by 10 to 60% of itself, and typically moves a centre by 0.1 eV, or by 0.3 for an early metal's d and 0.7 for a metal's p."}, "notes": ["Our DFT code projects the states on free atoms' orbitals, made orthogonal by Löwdin's method, and our own script averages over energy, so counts and shares are approximate.", "A shell's centre is the mean energy of the middle 80% of its filled states, over all its element's atoms, and its marks are the means around their 10% and 90% points. Its count includes its share of the bonds, so a formally empty shell has one too.", "Energies are from the Fermi level, and states are counted down to −12 eV. A shell may have gaps between its marks, so its centre is a mean and needn't be a level. Weight in a distant band can pull a mark far out, and the centre too.", "Densities of states are of both spins, and are converged to about 5%, except beside narrow peaks and in dips. Those at the Fermi level are averaged over about 0.1 eV, so beside a steep edge they take in its tail.", "The rest of the states lies in shells that aren't named, such as most elements' outer s, or in no orbital, as between the atoms. Most metals' empty p shells aren't projected on, so their neighbours' counts and shares take in part of that weight.", "These states are calculated without spin–orbit coupling, which would split Ir 5d.", "The remaining notes are on the crystal's structure and ground state.", "r²SCAN puts the magnetic metals Cr, Fe and Co too low in energy beside many of their compounds, so one that has been made can seem unstable, most of all where that element is among its competing phases.", "r²SCAN can give a metal moments that are too large, or that the real one lacks, and can choose the wrong order."], "caution": "The crystal's structure or ground state is in some doubt; see the notes after the results.", "structure": {"origin_choice": 2, "cell": {"a": 4.319, "b": 5.08, "c": 4.568}, "sites": [["Fe", "2a", 0.25, 0.25, 0.1575], ["Fe", "4e", 0.25, 0.0079, 0.6619], ["Ir", "2b", 0.25, 0.75, 0.1584]], "relaxed_in": "r²SCAN", "starting_structure": "a calculated one from the Alexandria database"}, "values": {"filled_shells": {"Fe 3d": {"electrons_per_atom": 6.6, "centre_eV": -3.03, "lower_mark_eV": -5.2, "upper_mark_eV": -0.7}, "Ir 5d": {"electrons_per_atom": 8.1, "centre_eV": -3.56, "lower_mark_eV": -5.6, "upper_mark_eV": -1.3}}, "states_at_the_fermi_level_per_eV_per_atom": 0.69, "mean_states_per_eV_per_atom_in_ranges_from_the_fermi_level": {"−1.5 to 0 eV": 0.99, "−0.3 to 0 eV": 0.83, "0 to 0.3 eV": 0.57, "0 to 1.5 eV": 0.98}, "shares_at_the_fermi_level_percent": {"Fe 3d": 72, "Ir 5d": 13, "the rest": 15}, "states_at_the_fermi_level_per_eV_per_atom_of_its_element": {"Fe 3d": 0.67, "Ir 5d": 0.36}}, "ground_state": {"method": "r²SCAN", "program": "our DFT code", "energy_above_hull_meV_per_atom": 159, "magnetic_order": "antiferromagnetic"}, "notes_on_the_results": {"notes": ["Within 1.5 eV of the Fermi level the density of states, per eV and atom and averaged over about 0.1 eV, is highest (1.90) at the upper end of that range. Within 1.5 eV of the Fermi level it is lowest (0.41) at +0.35 eV.", "The remaining notes are on the crystal's structure and ground state.", "The crystal lies 159 meV per atom above another structure of this formula, one built by analogy with a form of Fe₃Co, in space group P4/mmm.", "Against the structure on which the magnetic orders were first compared, the lowest one's relaxation strains the crystal by up to 2.6% and shifts atoms by up to 0.08 Å."]}, "run_times": {"this_property": ["Our DFT code, r²SCAN single point with density of states (16 atoms, 224 k-points, 1,560-point k-mesh for the density of states, spin-polarised): 61 s on 16 vCPUs (AMD EPYC)."]}}